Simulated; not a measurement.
{"formula": "CsPbRuBr6", "space_group": "C2", "property": "Bader charges", "method": {"name": "r²SCAN+rVV10, with Bader's analysis of the density", "program": "our DFT code", "known_error": "In our tests on over 100 crystals, our DFT code's and VASP's mean charges of an element differed by 0.01 e in the median, and by about 0.3 e at most, in perchlorates, where our DFT code's match a calculation with all the electrons."}, "notes": ["A Bader charge is not an oxidation state: in a salt it's usually smaller, and in an alloy it also counts how the atoms share the space.", "Our own script averages the atoms' charges, and gives any maximum of the density on a bond between two like atoms of a non-metal or metalloid to those atoms.", "The values leave out spin–orbit coupling.", "The remaining notes are on the crystal's structure and ground state.", "Without a U, the gap in r²SCAN+rVV10 of a compound with moments on an open d shell can be several times too narrow.", "The magnetic orders were compared without spin–orbit coupling, which is strong on Ru, and can change which is lowest.", "r²SCAN+rVV10 can choose the wrong magnetic order, or give one to a crystal that really has none."], "caution": "The crystal's structure or ground state is in some doubt; see the notes after the results.", "values": {"mean_charges_e": {"Cs": 0.86, "Pb": 1.19, "Ru": 0.95, "Br": -0.5}, "mean_basin_volumes_Å3": {"Cs": 38.4, "Pb": 25.9, "Ru": 14.8, "Br": 35.7}}, "structure": {"cell": {"a": 16.739, "b": 11.166, "c": 7.573, "beta": 114.75}, "sites": [["Cs", "2a", 0, 0, 0], ["Cs", "2b", 0, 0.4486, 0.5], ["Pb", "4c", 0.2473, 0.6728, 0.1661], ["Ru", "4c", 0.2207, 0.3074, 0.2794], ["Br", "4c", 0.1082, 0.2624, 0.9339], ["Br", "4c", 0.1257, 0.1949, 0.4166], ["Br", "4c", 0.133, 0.4943, 0.2473], ["Br", "4c", 0.1732, 0.849, 0.3821], ["Br", "4c", 0.1812, 0.9215, 0.8437], ["Br", "4c", 0.2002, 0.6205, 0.7315]], "relaxed_in": "r²SCAN+rVV10", "starting_structure": "a calculated one from the Alexandria database"}, "ground_state": {"method": "r²SCAN+rVV10", "program": "our DFT code", "energy_above_hull_meV_per_atom": 74, "magnetic_order": "ferromagnetic", "kind_of_order_is_decided_in_this_method": false}, "notes_on_the_results": {"notes": ["The basins leave out 9% of the cell, where the density is under 0.001 electrons per bohr³.", "The remaining notes are on the crystal's structure and ground state.", "The crystal's relaxation began in space group P312 with 9 atoms in the primitive cell, and didn't keep that symmetry.", "The magnetic order is undecided, since an order that lay near or below parallel spins in rougher runs has no final run on this structure."]}, "run_times": {"this_property": ["Our DFT code, r²SCAN+rVV10 single point with Bader charges (36 atoms, 48 k-points, spin-polarised): 9.4 min on 16 vCPUs (Intel Xeon)."]}}